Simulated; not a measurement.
{"formula": "KLaVS4", "space_group": "P-1", "property": "band gap", "method": {"name": "HSE06, without phonons or spin–orbit coupling", "program": "dft", "known_error": "In our tests on 44 magnetic insulators of 3d metals, HSE06 missed the measured gap, mostly an edge of absorption, by 0.7 eV on average, and was usually too wide."}, "notes": ["The least direct gap is taken within one spin.", "HSE06's band edges were sought on its k-mesh, at points where the ground state's bands lie at or near their edges, and where its own levels pointed to a narrower gap. So a place that symmetry doesn't fix is usually taken from those bands, and is only rough.", "HSE06 can open a false gap in a magnetic chalcogenide, pnictide or intermetallic compound of V, Cr, Fe, Co or Ni that is really a metal, or make a real gap far too wide: in one of our tests three times the measured one.", "Coordinates of k are in the reciprocal axes of the conventional cell.", "The remaining notes are on the crystal's structure and ground state.", "r²SCAN+rVV10 can choose the wrong magnetic order, or give one to a crystal that really has none."], "caution": "The crystal's structure or ground state is in some doubt; see the notes after the results.", "values": {"band_gap_eV": 1.74, "gap_type": "indirect", "valence_top_at": "zone-boundary point k = (0.5, 0.5, 0.5)", "conduction_bottom_at": "near k = (0.25, 0.15, 0.53)", "least_direct_gap_eV": 1.84, "least_direct_gap_at": "near k = (0.28, 0.27, 0.5)", "sizes_of_the_largest_moments_within_atomic_spheres_μB": {"V": 0.88}}, "structure": {"cell": {"a": 6.604, "b": 6.74, "c": 8.598, "alpha": 72.06, "beta": 89.4, "gamma": 86.84}, "sites": [["K", "2i", 0.2476, 0.2711, 0.4344], ["La", "2i", 0.2252, 0.229, 0.9482], ["V", "2i", 0.2576, 0.778, 0.8102], ["S", "2i", 0.0044, 0.9921, 0.2358], ["S", "2i", 0.2344, 0.596, 0.0698], ["S", "2i", 0.2543, 0.5852, 0.6494], ["S", "2i", 0.4989, 0.0027, 0.219]], "relaxed_in": "r²SCAN+rVV10", "starting_structure": "a calculated one from the Alexandria database"}, "ground_state": {"method": "r²SCAN+rVV10", "program": "dft", "energy_above_hull_meV_per_atom": 68, "band_gap_eV": 0.23, "magnetic_order": "ferromagnetic", "kind_of_order_is_decided_in_this_method": false}, "notes_on_the_results": {"notes": ["Both edges belong to the majority spin.", "The remaining notes are on the crystal's structure and ground state.", "The crystal's relaxation began in space group P2_1/m with 14 atoms in the primitive cell, and didn't keep that symmetry.", "The magnetic order is undecided, since an order that lay near or below parallel spins in rougher runs has no final run on this structure.", "Calculated moments can open a gap as narrow as this crystal's in one that is really a metal, as r²SCAN's do in TaSe₂, though a real gap may also be wider."]}, "run_times": {"this_property": ["HSE06 single point with band energies, 3 runs (14 atoms, 24 k-points, spin-polarised): from 96 s (bands at 14 k-points) to 1.8 min (bands at 7 k-points) on 16 vCPUs (Intel Xeon), summing to 5.0 min."]}}